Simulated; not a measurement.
{"material": "amorphous Si₇₈La₂₂ oxynitride with 47% N", "family": "silicate glasses and oxynitrides", "design": {"base": "Si", "second": "La", "second_percent": 22, "third": null, "third_percent": 0, "fourth": null, "fourth_percent": 0, "nitrogen": 47}, "nominal_atomic_percent": {"La": 8.69, "N": 28.43, "O": 32.05, "Si": 30.83}, "method": "One cell of this glass, which learned potentials quenched from the melt and DFT then relaxed. One cell's values scatter about the glass's. Springs kept the hot anions from pairing. So fast a quench leaves more disorder than a real glass has, and the composition may really crystallise or unmix. VASP then calculated the cells in r²SCAN+rVV10 at one k-point, without spin. A cell counts as relaxed if no force is over 0.15 eV/Å. A learned potential proposes how the ions follow a strain or a field, and directions in which it slides are pinned. That can leave one cell's modulus a fifth too high. The moduli are Voigt's averages, an upper bound. Neighbours are counted within 1.32 times the cation's usual distance to its three nearest anions, and their means are over the cations. The mean bond length averages each kind of bond's median. The formation energy is from the elements' crystals and molecules, whose runs had their own cutoff and k-meshes, with no correction. The electrons' responses are plain r²SCAN's. The spectrum is of independent electrons on a finer mesh, with the empty bands raised by HSE06's shift. Tauc's line is fitted where α is 30,000 to 200,000 per cm, and no gap is given where it ends well below the cells' lowest transitions. The index is at 633 nm, from ε∞ in a finite field, with that spectrum's dispersion.", "check_against_measurements": {"summary": "Against measurements on dense films and bulk glasses of oxides and oxynitrides, this method's mean error, and its root-mean-square error in a change, were: density 1% low and 5% (45 cases); Young's modulus 18% low and 21% (29 cases); index 1% high and 3% (34 cases); dielectric constant κ 3% low and 37% (76 cases); Tauc gap 13% low and 23% (31 cases, and 1 with no value). Over amorphous materials of all sorts, they were 1% high and 2% for 50 bond lengths, and 1% high and 13% for 53 coordination numbers. No formation energy or thermal conductivity was compared.", "properties": {"density": {"bar": "met", "least_change_taken_as_resolved": "12%"}, "Young's modulus": {"bar": "missed, with an error in a change of 21% (23% among films), against a bar of 11% and 64% for predicting no change", "least_change_taken_as_resolved": "26%"}, "refractive index": {"bar": "missed, with an error in a change of 4.1% among films, against a bar of 3.5% and 19% for predicting no change", "least_change_taken_as_resolved": "7%"}, "dielectric constant κ": {"bar": "missed, with an error in a change of 37% (45% among films), against a bar of 15% and 90% for predicting no change", "least_change_taken_as_resolved": "45%"}, "Tauc gap": {"bar": "missed, with an error in a change of 23%, against a bar of 9% and 39% for predicting no change", "least_change_taken_as_resolved": "26%"}, "mean bond length": {"bar": "missed, with an error in a change of 2.7% among films, against a bar of 2% and 22% for predicting no change", "least_change_taken_as_resolved": "4%"}, "mean coordination number": {"bar": "missed, with an error in a change of 13% (15% among films), against a bar of 10% and 69% for predicting no change", "least_change_taken_as_resolved": "17%"}}}, "atoms_in_the_cell": {"La": 9, "N": 29, "O": 32, "Si": 31}, "density_g_per_cm3": 3.807, "youngs_modulus_gpa": 132.466, "mean_coordination": 4.625, "mean_bond_length_angstrom": 1.973, "formation_energy_ev_per_atom": -2.218, "static_dielectric_constant": 10.458, "refractive_index": 1.893, "tauc_gap_ev": 4.991, "bulk_modulus_gpa": 94.724, "shear_modulus_gpa": 52.278, "electronic_dielectric_constant": 3.498, "hse06_gap_between_levels_at_gamma_ev": 4.58, "failures": [], "structure_from_the_learned_potential": {"cubic_cell_side_angstrom": 10.987, "positions_angstrom": {"La": [[5.339, 6.265, 2.825], [9.954, 6.01, 4.804], [1.84, 3.946, 2.916], [2.365, 9.142, 6.139], [0.696, 1.247, 8.054], [1.727, 5.24, 6.874], [6.682, 9.092, 10.723], [3.369, 10.548, 2.624], [10.165, 8.706, 1.986]], "N": [[5.745, 7.895, 4.728], [5.526, 1.545, 2.802], [5.726, 6.503, 7.514], [8.361, 2.687, 2.323], [9.785, 8.344, 8.402], [6.38, 4.236, 3.273], [0.137, 2.006, 3.301], [10.315, 10.339, 4.012], [3.347, 5.076, 8.636], [7.892, 6.428, 9.307], [5.625, 10.732, 4.996], [7.405, 0.329, 0.615], [2.061, 0.315, 4.591], [5.749, 9.815, 2.335], [3.697, 2.909, 10.287], [7.415, 4.128, 7.587], [1.871, 0.677, 10.46], [2.315, 1.843, 1.592], [8.775, 3.955, 5.03], [10.251, 1.338, 0.737], [7.007, 2.229, 5.069], [8.406, 2.603, 10.274], [8.987, 10.929, 9.24], [6.082, 3.061, 0.727], [5.728, 5.051, 9.964], [8.433, 1.944, 7.534], [8.872, 8.792, 0.064], [8.154, 4.921, 0.64], [10.796, 5.717, 8.819]], "O": [[1.628, 4.73, 10.812], [3.832, 0.394, 6.761], [2.744, 8.623, 3.689], [3.111, 5.988, 3.641], [4.197, 2.126, 4.923], [1.966, 2.29, 6.437], [3.481, 7.034, 6.259], [7.868, 9.474, 3.943], [4.85, 9.035, 7.008], [3.225, 7.205, 1.449], [9.153, 6.428, 2.626], [6.465, 7.002, 0.717], [0.96, 10.644, 2.076], [10.56, 6.313, 0.475], [10.476, 4.092, 1.822], [8.563, 10.624, 6.304], [0.795, 7.096, 2.8], [0.647, 7.474, 6.516], [0.276, 9.677, 10.313], [1.658, 7.201, 10.214], [0.198, 10.08, 6.836], [0.83, 4.789, 4.878], [9.484, 8.4, 5.64], [6.482, 10.901, 7.769], [4.584, 0.563, 0.548], [4.308, 7.342, 9.871], [1.384, 3.241, 8.757], [4.041, 4.043, 2.149], [2.89, 9.266, 0.008], [2.209, 9.943, 8.443], [8.689, 6.336, 7.039], [6.048, 2.456, 9.089]], "Si": [[6.22, 9.393, 3.981], [7.954, 3.097, 6.257], [5.033, 7.525, 6.252], [6.042, 0.415, 1.583], [9.078, 9.852, 4.966], [8.743, 0.962, 10.749], [7.694, 3.343, 3.845], [4.699, 5.992, 8.913], [9.567, 5.437, 1.423], [8.114, 0.29, 7.698], [9.72, 9.375, 9.755], [5.651, 1.425, 4.512], [5.277, 10.565, 6.684], [1.853, 10.026, 9.966], [5.329, 3.383, 10.226], [2.528, 3.975, 9.624], [0.951, 0.955, 0.985], [7.281, 5.809, 7.78], [7.755, 3.276, 0.778], [2.952, 1.34, 5.632], [3.253, 1.548, 0.201], [10.531, 8.619, 6.907], [7.09, 5.875, 10.711], [0.618, 5.925, 10.259], [9.446, 6.659, 8.548], [2.37, 7.231, 2.971], [7.607, 2.867, 8.753], [10.031, 2.447, 2.141], [5.406, 3.24, 2.296], [3.048, 7.638, 10.876], [0.545, 0.434, 3.718]]}}, "structure_relaxed_by_dft": {"cubic_cell_side_angstrom": 10.985, "positions_angstrom": {"La": [[5.345, 6.266, 2.833], [9.937, 6.027, 4.801], [1.83, 3.961, 2.895], [2.371, 9.159, 6.146], [0.636, 1.284, 8.038], [1.774, 5.278, 6.84], [6.678, 9.082, 10.706], [3.393, 10.571, 2.642], [10.15, 8.729, 1.996]], "N": [[5.761, 7.886, 4.721], [5.536, 1.541, 2.799], [5.723, 6.482, 7.506], [8.352, 2.673, 2.332], [9.768, 8.34, 8.396], [6.376, 4.231, 3.265], [0.145, 2.001, 3.308], [10.315, 10.337, 4.01], [3.329, 5.089, 8.654], [7.886, 6.432, 9.312], [5.623, 10.719, 4.984], [7.405, 0.327, 0.604], [2.066, 0.311, 4.617], [5.755, 9.809, 2.328], [3.697, 2.905, 10.282], [7.429, 4.119, 7.601], [1.863, 0.682, 10.457], [2.33, 1.819, 1.602], [8.744, 3.977, 5.037], [10.247, 1.322, 0.762], [7.002, 2.23, 5.072], [8.409, 2.594, 10.277], [8.995, 10.923, 9.229], [6.082, 3.057, 0.725], [5.738, 5.038, 9.945], [8.44, 1.937, 7.529], [8.867, 8.787, 0.061], [8.147, 4.916, 0.649], [10.808, 5.714, 8.809]], "O": [[1.623, 4.721, 10.831], [3.845, 0.394, 6.765], [2.773, 8.632, 3.692], [3.108, 5.992, 3.639], [4.205, 2.122, 4.926], [1.978, 2.313, 6.447], [3.486, 7.04, 6.261], [7.876, 9.47, 3.916], [4.868, 9.026, 7.006], [3.239, 7.217, 1.445], [9.144, 6.455, 2.628], [6.448, 6.999, 0.725], [0.968, 10.638, 2.103], [10.552, 6.307, 0.47], [10.451, 4.098, 1.856], [8.535, 10.622, 6.284], [0.798, 7.117, 2.783], [0.636, 7.48, 6.493], [0.276, 9.671, 10.313], [1.663, 7.194, 10.217], [0.179, 10.095, 6.837], [0.815, 4.811, 4.871], [9.46, 8.402, 5.643], [6.483, 10.905, 7.757], [4.595, 0.562, 0.543], [4.318, 7.351, 9.861], [1.376, 3.229, 8.775], [4.033, 4.04, 2.146], [2.888, 9.278, 10.984], [2.217, 9.935, 8.426], [8.694, 6.319, 7.044], [6.052, 2.439, 9.085]], "Si": [[6.226, 9.383, 3.968], [7.941, 3.098, 6.261], [5.048, 7.517, 6.247], [6.048, 0.411, 1.574], [9.073, 9.853, 4.957], [8.751, 0.949, 10.75], [7.688, 3.341, 3.844], [4.697, 5.986, 8.908], [9.554, 5.447, 1.428], [8.123, 0.283, 7.693], [9.722, 9.368, 9.751], [5.656, 1.415, 4.505], [5.282, 10.557, 6.674], [1.848, 10.042, 9.95], [5.329, 3.372, 10.222], [2.525, 3.972, 9.63], [0.953, 0.949, 0.998], [7.281, 5.799, 7.789], [7.754, 3.267, 0.784], [2.958, 1.345, 5.65], [3.255, 1.541, 0.196], [10.519, 8.623, 6.906], [7.081, 5.87, 10.714], [0.618, 5.918, 10.257], [9.449, 6.65, 8.56], [2.377, 7.246, 2.965], [7.612, 2.853, 8.759], [10.022, 2.438, 2.164], [5.401, 3.238, 2.289], [3.054, 7.651, 10.866], [0.556, 0.427, 3.737]]}}, "run_times": ["melt and quench on the learned potential PET-MAD-S 1.6 (with VASP's single points, to correct its pressure), 6 runs (99 to 104 atoms): 3,085 to 7,212 s each on 4 vCPUs (AMD EPYC, Intel Xeon).", "r²SCAN+rVV10 relaxation in VASP, 6 runs (99 to 104 atoms): 270 to 687 s each on 16 vCPUs (AMD EPYC, Intel Xeon).", "r²SCAN response to a field in VASP, 4 runs (99 to 104 atoms): 1,511 to 1,944 s each on 16 vCPUs (AMD EPYC, Intel Xeon).", "r²SCAN+rVV10 force constants in VASP, 4 runs (99 to 104 atoms): 556 to 1,379 s each on 16 vCPUs (AMD EPYC, Intel Xeon).", "r²SCAN+rVV10 elastic constants in VASP, 6 runs (99 to 104 atoms): 833 to 2,032 s each on 16 vCPUs (AMD EPYC, Intel Xeon).", "HSE06 levels in VASP, 4 runs (99 to 104 atoms): 123 to 256 s each on 16 vCPUs (Intel Xeon).", "r²SCAN optical spectrum in VASP, 4 runs (99 to 104 atoms): 689 to 1,900 s each on 16 vCPUs (AMD EPYC, Intel Xeon)."]}